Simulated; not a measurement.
{"formula": "Ag3P11", "space_group": "Cm", "property": "point defect", "of": {"defect": "interstitial H"}, "method": {"name": "HSE06 supercell at one k-point, with the atoms held where r²SCAN left them after a search in PBEsol, and corrected for its size", "program": "VASP 6.6.1, with our DFT code for the band gap and the permittivities, and pydefect 0.10.1 for the correction"}, "notes": ["Charges from +1 to −1 were calculated, in a supercell of 56 atoms whose images lie 10.1 Å apart. There, at one mean-value k-point, away from Γ, VASP relaxed 13 defect structures with PBEsol, and then, with r²SCAN, the best at each charge that the defect held. A relaxation stops, often at its first step in the second functional, once it is predicted to gain under 4 meV more in the first or 8 meV in the second, and that gain is counted. One that runs out of steps may have up to 50 meV left. The size correction (after Kumagai and Oba) uses a static permittivity of 10.5 to 11.4 by axis.", "Only its likeliest places were calculated, so a lower one may have been missed. Only the nearest neighbours are listed, so longer bonds may be left out."], "values": {"host_band_gap_eV": 1.45, "stable_charges": [1, -1], "transition_levels": [{"charges": "+1/-1", "above_valence_band_eV": 0.76, "below_conduction_band_eV": 0.68}]}, "structure": {"cell": {"a": 13.049, "b": 7.587, "c": 6.637, "beta": 118.92}, "sites": [["Ag", "2a", 0, 0, 0], ["Ag", "2a", 0.2921, 0, 0.0269], ["Ag", "2a", 0.589, 0, 0.7982], ["P", "2a", 0.0832, 0, 0.7245], ["P", "2a", 0.4917, 0, 0.0485], ["P", "2a", 0.8104, 0, 0.0399], ["P", "4b", 0.0209, 0.2443, 0.5272], ["P", "4b", 0.0802, 0.2713, 0.2622], ["P", "4b", 0.2627, 0.3507, 0.498], ["P", "4b", 0.3333, 0.2775, 0.2676]], "relaxed_in": "r²SCAN", "starting_structure": "a measured one from the Crystallography Open Database"}, "ground_state": {"method": "r²SCAN", "program": "our DFT code", "energy_above_hull_meV_per_atom": 0, "magnetic_order": "none"}, "notes_on_the_results": {"notes": ["VASP then ran HSE06 on three of the defect's structures and on the perfect cell, with the atoms held. Those are the states that were stable in r²SCAN or might become so, and the hybrid hasn't tested any other charge. The valence-band top is the perfect cell's highest level, moved by r²SCAN's step from its k-point to the true top, and the gap of 1.4 eV is HSE06's by our DFT code.", "As the Fermi level rises through the gap, the defect's charge goes from +1 to −1. (+1/−1) lies 0.76 eV above the valence-band top and 0.68 eV below the conduction-band bottom. It takes more than one electron at once (negative U), and there the charge 0 lies 0.34 eV higher.", "Counting from the valence-band top, the study from r²SCAN's energies, in the same gap, has (+1/−1) at 0.72 eV.", "At a charge of +1, it has 1 P at 1.44 Å, and one Ag atom has moved 0.8 Å away from it. At a charge of −1, it has 1 P at 1.44 Å.", "The remaining notes are on the crystal's structure and ground state.", "At its size, the gap in r²SCAN is typically 20 to 40% too narrow, by our tests, and can be under half the real one."], "on_the_method": {"known_error": "This sort of defect wasn't checked systematically, but donors' levels deeper than 0.1 eV were 0.3 eV from measured ones on average, and anion vacancies' 0.5 eV."}}, "run_times": {"this_property": ["Our DFT code, r²SCAN single point (14 atoms, 30 k-points): 5 s on 4 vCPUs (AMD EPYC).", "Our DFT code, HSE06 single point with band energies (14 atoms, 48 k-points, bands at 2 k-points): 5.2 min on 16 vCPUs (Intel Xeon).", "Our DFT code, r²SCAN single point with band energies (14 atoms, 75 k-points, bands at 4 k-points): 10 s on 4 vCPUs (AMD EPYC).", "Our DFT code, r²SCAN DFPT Γ-point phonons, permittivity and Born charges with their ground state (14 atoms, 75 k-points, further k-points of its own for the field's response): 99 s on 16 vCPUs (AMD EPYC).", "pydefect, finite-size charge corrections, 15 runs: 1 to 3 s each on 4 vCPUs (AMD EPYC), summing to 40 s.", "Its runs, timed or not, include those on the perfect crystal, and the semilocal search for the defect's structures."]}}